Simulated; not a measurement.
{"formula": "MgRu2Sn", "space_group": "Fm-3m", "property": "band gap", "method": {"name": "HSE06, without phonons or spin–orbit coupling", "program": "dft", "known_error": "In our tests HSE06 closed several narrow gaps, of up to 0.3 eV, and an optical one of 0.75 eV. A zero can also be false where the real crystal has a lower symmetry."}, "caution": "Some of these results are doubtful; see the notes after them.", "values": {"band_gap_eV": 0.0}, "structure": {"cell": {"a": 6.289}, "sites": [["Mg", "4a", 0, 0, 0], ["Ru", "8c", 0.25, 0.25, 0.25], ["Sn", "4b", 0.5, 0.5, 0.5]], "relaxed_in": "r²SCAN", "starting_structure": "a calculated one from the Open Quantum Materials Database"}, "ground_state": {"method": "r²SCAN", "program": "dft", "energy_above_hull_meV_per_atom": 41, "band_gap_eV": 0.0, "band_gap_with_spin_orbit_eV": 0.0, "magnetic_order": "ferromagnetic", "kind_of_order_is_decided_in_this_method": false}, "notes_on_the_results": {"notes": ["Neither spin has a gap at the Fermi level in HSE06.", "The moments change markedly in HSE06: one on Ru is 0.03 μB, against 0.27 μB in r²SCAN.", "The remaining notes are on the crystal's structure and ground state.", "The magnetic order is undecided, since the lowest states are too close to rank with confidence. DFT often gives a metal weak moments that the real one lacks, so this one's may not be real."]}, "run_times": {"this_property": ["HSE06 single point with band energies (4 atoms, 6×6×6 k-mesh, bands at 3 k-points, spin-polarised): 18 s on 16 vCPUs (AMD EPYC)."]}}